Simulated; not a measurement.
{"formula": "RbClO3", "space_group": "R3m", "property": "the electronic and static permittivities, Born charges and optical vibrations at Γ", "method": {"name": "a repeat of the dielectric response, starting from the crystal as relaxed in r²SCAN", "program": "VASP 6.6.1", "run_in": "r²SCAN", "the_first_calculation_was_run_in": "r²SCAN", "as_run": ["VASP calculated the response to a field from finite fields, and the vibrations at Γ from displacements in r²SCAN, for the crystal as our DFT code relaxed it."], "by_quantity": ["birefringence: r²SCAN, of the electrons alone, at long wavelengths; in size", "refractive index: r²SCAN, of the electrons alone, at long wavelengths"], "the_first_calculation_in_general": "Perturbation theory gives the electronic permittivity and, except in most magnets, the Born charges. Where it can't take the ground state's functional, another stands in. Harmonic vibrations give the ions' part. Against measurements, r²SCAN's electronic permittivity was typically 5% off (HSE06's 2%), at worst 31% high or 66% low, and the top frequency 3%. Across 120 crystals, r²SCAN's static permittivity was typically 4% off below 20, and 21% above. Our DFT code gives the electrons' response and force constants. A repeat uses VASP. Our own scripts take slopes where runs give only forces or Berry phases, impose symmetry and sum rules, find the modes, and apply Gonze and Lee's formulas.", "caveats": ["VASP's response to a field is on a fixed k-mesh, and unlike our DFT code's has no test of its own error."]}, "notes": ["VASP calculated the response to a field from finite fields, and the vibrations at Γ from displacements in r²SCAN, for the crystal as our DFT code relaxed it.", "VASP's response to a field is on a fixed k-mesh, and unlike our DFT code's has no test of its own error. We set its finite fields up to 2.5 times as strong as those from which VASP warns of tunnelling."], "values": {"electronic_permittivity": 2.39, "static_permittivity": 5.4, "refractive_index": 1.546, "birefringence": 0.114, "lowest_optical_vibration_at_Γ_in_cm⁻¹": 78, "highest_vibration_at_Γ_without_the_longitudinal_shift_in_cm⁻¹": 932, "highest_vibration_at_Γ_with_the_longitudinal_shift_in_cm⁻¹": 1009}, "structure": {"cell": {"a": 6.077, "c": 8.113}, "sites": [["Rb", "3a", 0, 0, 0], ["Cl", "3a", 0, 0, 0.4665], ["O", "9b", 0.1314, 0.8686, 0.3961]], "relaxed_in": "r²SCAN", "starting_structure": "a measured one from the Crystallography Open Database"}, "notes_on_the_results": {"notes": ["Electronic permittivity ε∞, with the ions held: 2.51 in the plane of a and b and 2.16 along c, with a mean of 2.39. Well below the gap and above the vibrations, the mean gives a refractive index of 1.546, and the birefringence is 0.114, with the lower index for a field along c.", "Born charges in e, as means over directions: Rb +1.25, Cl +2.27 (principal values +1.03, +2.90 and +2.90), O −1.18 (principal values −2.07, −0.82 and −0.63). For a shift and a field along c they are +1.17, +1.03 and −0.73.", "Static permittivity, with the ions free and the cell held: 5.44 in the plane of a and b and 5.31 along c, with a mean of 5.40. Of the 3.01 that the ions add to the mean, 1.52 comes from the vibration at 103 cm⁻¹ (kinetic energy 49% Rb, 29% O and 21% Cl), 1.01 from that at 78 cm⁻¹ (49% Rb, 29% O and 21% Cl) and 0.28 from that at 932 cm⁻¹ (61% O and 39% Cl). The polar vibrations' mean frequency, weighted by what each adds and taken over inverse squares, is 98 cm⁻¹.", "Optical vibrations at Γ, without the longitudinal shift, in cm⁻¹: 78*, 103* (×2), 131, 147* (×2), 480* (×2), 609*, 930*, 932* (×2). Those marked * are infrared-active. The lowest one's kinetic energy is 49% Rb, 29% O and 21% Cl, and the highest one's 61% O and 39% Cl. With the field that a long polar wave brings, the highest frequency in any direction is 1009 cm⁻¹."]}, "run_times": {"this_calculation": ["VASP, r²SCAN finite-field permittivity and Born charges with their ground state (5 atoms, 5×5×5 k-mesh): 7.3 min on 16 vCPUs (Intel Xeon).", "VASP, r²SCAN forces in one displaced cell for Γ phonons, 8 runs (5 atoms, 108 k-points): 22 to 56 s each on 16 vCPUs, summing to 4.6 min.", "Together these used 3.2 vCPU-hours."]}}